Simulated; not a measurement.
{"formula": "CaCoC", "space_group": "P2_1/c", "property": "orbital make-up of the electronic states", "method": {"name": "r²SCAN, with Löwdin's projections of the states", "program": "our DFT code", "known_error": "In our tests on 61 crystals, our DFT code and VASP agreed within 0.05 eV on a centre and 1 point on a share nine times in ten, but another choice of orbitals often changes a share by 10 to 60% of itself, and typically moves a centre by 0.1 eV, or by 0.3 for an early metal's d and 0.7 for a metal's p."}, "notes": ["Our DFT code projects the states on free atoms' orbitals, made orthogonal by Löwdin's method, and our own script averages over energy, so counts and shares are approximate.", "A shell's centre is the mean energy of the middle 80% of its filled states, over all its element's atoms, and its marks are the means around their 10% and 90% points. Its count includes its share of the bonds, so a formally empty shell has one too.", "Energies are from the Fermi level, and states are counted down to −12 eV, or −17 for C 2p. A shell may have gaps between its marks, so its centre is a mean and needn't be a level. Weight in a distant band can pull a mark far out, and the centre too.", "Densities of states are of both spins, and are converged to about 5%, except beside narrow peaks and in dips. Those at the Fermi level are averaged over about 0.1 eV, so beside a steep edge they take in its tail.", "The rest of the states lies in shells that aren't named, such as most elements' outer s, or in no orbital, as between the atoms. Most metals' empty p shells aren't projected on, so their neighbours' counts and shares take in part of that weight.", "The empty d shell of Ca is projected on for the shares, and not for the counts.", "The d shell of Ca is wide enough to take in part of the neighbours' states, so its weight at the Fermi level can be too high.", "The remaining notes are on the crystal's structure and ground state.", "r²SCAN puts the magnetic metals Cr, Fe and Co too low in energy beside many of their compounds, so one that has been made can seem unstable, most of all where that element is among its competing phases."], "structure": {"cell": {"a": 5.255, "b": 6.181, "c": 6.284, "beta": 122.71}, "sites": [["Ca", "4e", 0.1461, 0.047, 0.3316], ["Co", "4e", 0.4586, 0.6278, 0.6125], ["C", "4e", 0.4478, 0.664, 0.3125]], "relaxed_in": "r²SCAN", "starting_structure": "a calculated one from the Open Quantum Materials Database"}, "values": {"filled_shells": {"Co 3d": {"electrons_per_atom": 7.9, "centre_eV": -2.31, "lower_mark_eV": -4.9, "upper_mark_eV": -1.0}, "C 2p": {"electrons_per_atom": 3.6, "centre_eV": -4.08, "lower_mark_eV": -5.5, "upper_mark_eV": -1.7}}, "states_at_the_fermi_level_per_eV_per_atom": 0.14, "mean_states_per_eV_per_atom_in_ranges_from_the_fermi_level": {"−1.5 to 0 eV": 0.59, "−0.3 to 0 eV": 0.17, "0 to 0.3 eV": 0.18, "0 to 1.5 eV": 0.45}, "shares_at_the_fermi_level_percent": {"Co 3d": 46, "Ca 3d": 26, "C 2p": 16, "the rest": 12}, "states_at_the_fermi_level_per_eV_per_atom_of_its_element": {"Ca 3d": 0.11, "Co 3d": 0.19, "C 2p": 0.065}}, "ground_state": {"method": "r²SCAN", "program": "our DFT code", "energy_above_hull_meV_per_atom": 34, "magnetic_order": "none"}, "notes_on_the_results": {"notes": ["Within 1.5 eV of the Fermi level the density of states, per eV and atom and averaged over about 0.1 eV, is highest (2.30) at the lower end of that range. Within 1.5 eV of the Fermi level it is lowest (0.12) at −0.05 eV."]}, "run_times": {"this_property": ["Our DFT code, r²SCAN single point with density of states, 2 runs (12 atoms, 294 k-points, 1,859-point k-mesh for the density of states): 41 to 54 s each on 16 vCPUs (AMD EPYC).", "Of these, the runs added for the analysis of the shells (methods run: r²SCAN) used 11 vCPU-minutes.", "Of these, the runs added for the analysis of the Fermi level (methods run: r²SCAN) used 14 vCPU-minutes.", "A calculation may also rest on runs that weren't added for it."]}}